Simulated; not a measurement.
{"formula": "Ag4ZnF7", "space_group": "C2/m", "property": "electric field gradients and quadrupole couplings", "method": {"name": "r²SCAN", "program": "dft", "known_error": "In our tests on 74 crystals, none a known magnet or with a U, 83 quadrupole couplings lay typically 10% from the measured ones, but small ones can be far off, and in four salts with nearly degenerate d orbitals Fe's Mössbauer splittings were mostly 1.6 to 3 times too large."}, "notes": ["The gradients are for atoms at rest. Vzz is the tensor's principal value of largest size. A coupling is the size of eQVzz/h, for the isotope's tabulated quadrupole moment Q (Stone, IAEA, INDC(NDS)-0833, 2021). A site's number counts its element's sites in the structure's order.", "The gradients are those of the magnetic state, whose order, uneven filling of the orbitals or slight distortion can give a site a gradient or an asymmetry that the structure's symmetry forbids. Where it makes a site's atoms differ, the largest is given. An NQR line leaves out the hyperfine field of that order, which would split it.", "The remaining notes are on the crystal's structure and ground state.", "Without a U, r²SCAN can turn an insulating oxide or halide with moments into a metal.", "r²SCAN can give a metal moments that are too large, or that the real one lacks, and can choose the wrong order."], "caution": "Some of these results are doubtful; see the notes after them.", "values": {"sites": {"Ag1": {"Vzz_1e21_V_per_m2": -5.21, "asymmetry": 0.65}, "Ag2": {"Vzz_1e21_V_per_m2": -5.85, "asymmetry": 0.96}, "Zn": {"Vzz_1e21_V_per_m2": 3.77, "asymmetry": 0.94, "Vzz_axis": "at 90° to its shortest bond (to F)", "isotope": "67Zn", "quadrupole_coupling_size_MHz": 11.1, "highest_NQR_line_MHz": 2.97}, "F1": {"Vzz_1e21_V_per_m2": 8.74, "asymmetry": 0.23}, "F2": {"Vzz_1e21_V_per_m2": -6.62, "asymmetry": 0.31}, "F3": {"Vzz_1e21_V_per_m2": 5.29, "asymmetry": 0.46}, "F4": {"Vzz_1e21_V_per_m2": -6.02, "asymmetry": 0.51}}}, "structure": {"cell": {"a": 16.028, "b": 3.807, "c": 5.441, "beta": 105.18}, "sites": [["Ag", "4i", 0.3088, 0, 0.8334], ["Ag", "4i", 0.4113, 0, 0.3988], ["Zn", "2a", 0, 0, 0], ["F", "2b", 0, 0.5, 0], ["F", "4i", 0.0701, 0, 0.3663], ["F", "4i", 0.1183, 0, -0.0924], ["F", "4i", 0.2636, 0, 0.3033]], "relaxed_in": "r²SCAN", "starting_structure": "a calculated one from the Alexandria database"}, "ground_state": {"method": "r²SCAN", "program": "dft", "energy_above_hull_meV_per_atom": 47, "magnetic_order": "ferromagnetic", "kind_of_order_is_decided_in_this_method": false}, "notes_on_the_results": {"notes": ["At Ag1, Ag2, F1, F2, F3 and F4, a coarser mesh of k-points may change the gradient by up to a quarter, or by 0.04 × 10²¹ V/m² where it is small.", "Where the asymmetry is near 1, Vzz's sign and axis say little.", "The remaining notes are on the crystal's structure and ground state.", "The crystal's relaxation moved far from the starting structure.", "The magnetic order is undecided, since the lowest states are too close to rank with confidence.", "The ground state's Fermi level lies about 0.3 eV below a gap of about 1.1 eV, with 1 hole between them for every 12 atoms."]}, "run_times": {"this_property": ["r²SCAN single point with electric field gradients, 2 runs (12 atoms, spin-polarised): 47 s (630 k-points) and 2.0 min (1,296 k-points) on 16 vCPUs (AMD EPYC)."]}}